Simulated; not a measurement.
{"formula": "InSb", "space_group": "F-43m", "property": "the elastic constants, and the bulk, shear and Young's moduli", "method": {"name": "small strains, starting from the crystal as relaxed in revPBE+D3", "program": "our DFT code", "run_in": "revPBE+D3", "as_run": ["Our DFT code strained the relaxed crystal, in revPBE+D3."], "in_general": "The cell is strained slightly along each independent direction, its atoms are relaxed, and the elastic constants are read from the stresses, in the ground state's own method and magnetic order. The moduli are Hill's means for a dense polycrystal at 0 K. They say how a perfect crystal gives at first, and nothing of when it yields or breaks. Our DFT code, VASP or ABINIT gives the forces and stresses, and our own scripts fit the constants to them. Outside our DFT code they also relax the atoms, and they correct VASP's stress for its cutoff."}, "notes": ["Our DFT code strained the relaxed crystal, in revPBE+D3."], "structure": {"cell": {"a": 6.52}, "sites": [["In", "4a", 0, 0, 0], ["Sb", "4c", 0.25, 0.25, 0.25]], "relaxed_in": "revPBE+D3", "starting_structure": "a measured one from the Crystallography Open Database"}, "values": {"bulk_modulus_in_GPa": 43, "shear_modulus_in_GPa": 20, "Young's_modulus_in_GPa": 51}, "notes_on_the_results": {"notes": ["Elastic constants in GPa (atoms relaxed under strains of about 2%): C₁₁ = 59.5, C₁₂ = 34.3, C₄₄ = 26.6.", "A polycrystal, by Hill's mean: bulk modulus 42.7 GPa, shear modulus 19.7 GPa, Young's modulus 51.3 GPa, Poisson's ratio 0.30."]}, "run_times": {"this_calculation": ["Our DFT code, revPBE+D3 relaxation in a fixed cell for the elastic constants, 2 runs (2 atoms, 18×18×18 k-mesh, 3 steps): 20 to 73 s each on 16 vCPUs (Intel Xeon)."]}}